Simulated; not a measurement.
{"step": "acac* + N2H4* → Hacac* + NH2NH*", "abbreviations": {"Hacac": "acetylacetone (enol), C5H8O2", "acac": "acetylacetonate, C5H7O2"}, "face": "Ru(10-11)", "about": "Part of a network of reactions for the thermal atomic layer deposition of Ru on itself. The slab was cut from the crystal at rev-vdW-DF2's lattice (a = 2.711, c = 4.276 Å), and is 6.5 Å thick, with its lowest 50% of atoms held. In rev-vdW-DF2 its surface energy is 10% above that of the lowest face that was tried, (0001). In rev-vdW-DF2's tests of this slab with Cl, CO and an adatom, a finer k-mesh than the energies' moved an energy of adsorption by up to 0.02 eV (1.0%), a wider cell (where the site was the same) by 0.008 eV (0.4%), and more held layers by 0.09 eV (4.8%), where the percentages are of those energies' mean size.", "method": "Plane-wave PAW DFT in our DFT code. rev-vdW-DF2 made the structures and vibrations, from starts that learned potentials proposed, and r²SCAN+rVV10, optB88-vdW and RPBE are single points on those structures. optB88-vdW is close kin to rev-vdW-DF2, so their agreement shows little, and RPBE has no dispersion, so it binds large fragments too weakly. A star marks what is adsorbed. Each fragment is alone in its cell on a clean face, where a film that grows is crowded and rough. Energies are electronic, with no zero-point energy unless they say so. The slab is Ru56, with its lowest 28 atoms held, in a cell of 0.93 nm² by 22.5 Å, with a dipole correction. Its k-mesh is 2×2 shifted for structures and 3×3 for energies, which are extrapolated from a Gaussian smearing of 0.2 eV. Each energy had a search for lower electronic states. rev-vdW-DF2's also tested for a magnet, and the other methods have spin only where it found one. Wavenumbers are with the slab held still, so by the reduced mass the stretch of a bond to one of its atoms is too low, by up to about half where that atom is much the lighter. Reactants and products are each at their lowest found, and apart, from runs that aren't among those timed here. Atoms count as bonded within 1.22 times the sum of their covalent radii plus 0.1 Å, and hollows of different stacking aren't told apart.", "search": "The learned potential PET-MAD began 18 scans and 40 guesses with the bonds half made, and refined the lowest, which it also tried at 24 other places. Another learned potential climbed from 32 copies of the lowest tops. DFT tried 3 of the lowest paths, and a lower one may exist. Moves between sites and conformers are taken to be faster than the step. One calculator jumped between all these structures, which is the likely cause of any warning on its trajectory's energy.", "known_errors": ["Against 15 barriers of small molecules on Ru, Rh, Ir and NiAl, derived from measurements (three are those of functionals that match molecular beams, one of them RPBE), the mean absolute error was 0.41 eV (46% of the mean size) in rev-vdW-DF2, 0.50 (55%) in r²SCAN+rVV10, 0.35 (39%) in optB88-vdW and 0.16 (18%) in RPBE. On average rev-vdW-DF2 put the 7 from the gas 0.56 eV (77%) too low, the 5 splittings on the surface 0.29 eV (31%) too low and the 3 recombinations 0.28 eV (22%) too high. In rev-vdW-DF2, 29 differences between them of over 0.2 eV (0.87 on average) were 58% off, and 86% had the right sign. So rev-vdW-DF2 missed our pass mark (0.2 eV and 25%, with differences under 50% off and 85% right in sign). RPBE met it. Trends between faces are barely tested. No measured case had a halogen, a precursor or a large ligand, or was on Mo or a silicide.", "A random 162 steps were searched again on PET-MAD alone, about three times as hard and from another seed. In rev-vdW-DF2 its top was over 0.1 eV lower (about 14% of a typical barrier) in 24, and that much higher in 11. Only 10 of the lower ones were converged saddles that lead to the products, and those were at most 0.5 eV lower.", "As a test of the program alone, VASP made r²SCAN+rVV10 single points on the same structures for 1099 steps of smaller fragments without spin. Its barriers differed from our DFT code's by a mean 0.004 eV (0.6% of their mean size), and by at most 0.03."], "outcome": "The top is a saddle that was converged on DFT's forces, with a negative curvature along its mode. DFT relaxations from its two sides gave the structures before and after it. Those could stop at 0.05 eV/Å, so either may be a shelf and no true minimum.", "top_above_the_reactants_eV": {"rev-vdW-DF2": 0.84, "r²SCAN+rVV10": 0.92, "optB88-vdW": 0.75, "RPBE": 0.88, "range": "0.17 eV, 20% of their mean size (0.17 eV without RPBE)"}, "reaction_energy_eV": {"rev-vdW-DF2": -0.02, "r²SCAN+rVV10": 0.02, "optB88-vdW": -0.03, "RPBE": 0.01, "range": "0.05 eV, of values near zero (0.05 eV without RPBE)", "signs": "too near zero to tell"}, "rates": {"about": "By transition-state theory, at kT/h over the highest in free energy of the top and the two sides, with no tunnelling, diffusion or count of equivalent paths. Where two fragments meet, a constant is per site, and is to be multiplied by both coverages. The adsorbate's atoms vibrate harmonically on a rigid slab, with imaginary modes and those under 50 cm⁻¹ raised to that, which understates the entropy of what is loosely bound.", "°C": [200, 300, 400], "forward": {"rev-vdW-DF2_zero_point_change_to_the_top_eV": -0.05, "rev-vdW-DF2_prefactor_over_the_top_at_300_°C_per_s": "4.6e+12", "log10_rate_constant_per_s": {"rev-vdW-DF2": [4.2, 5.7, 6.8], "r²SCAN+rVV10": [3.4, 5.1, 6.2], "optB88-vdW": [5.2, 6.5, 7.5], "RPBE": [3.8, 5.4, 6.5], "range": [1.8, 1.4, 1.3], "range_without_RPBE": [1.8, 1.4, 1.3]}}, "backward": {"rev-vdW-DF2_zero_point_change_to_the_top_eV": -0.04, "rev-vdW-DF2_prefactor_over_the_top_at_300_°C_per_s": "8.4e+12", "log10_rate_constant_per_s": {"rev-vdW-DF2": [4.1, 5.7, 6.8], "r²SCAN+rVV10": [3.8, 5.4, 6.6], "optB88-vdW": [5.0, 6.5, 7.5], "RPBE": [4.0, 5.6, 6.8], "range": [1.2, 1.1, 0.9], "range_without_RPBE": [1.2, 1.1, 0.9]}}}, "in_rev-vdW-DF2": {"apart": {"acac*": "C to 1 Ru (×3); H to 1 Ru; C to 2 Ru; O to 2 Ru (×2)", "N2H4*": "N to 1 Ru (×2)", "Hacac*": "C to 1 Ru (×2); O to 1 Ru (×2); C to 2 Ru", "NH2NH*": "N to 2 Ru; N to 1 Ru"}, "along_the_path": {"before": {"eV_against_the_top_on_the_structures_mesh": -0.59, "parting_N15–H16_Å": 1.04, "forming_O14–H16_Å": 1.87, "bonded": "C to 1 Ru (×3); O to 2 Ru; O to 1 Ru; N to 1 Ru (×2)"}, "top": {"eV_against_the_top_on_the_structures_mesh": 0.0, "parting_N15–H16_Å": 1.77, "forming_O14–H16_Å": 1.02, "bonded": "C to 1 Ru (×3); O to 2 Ru; O to 1 Ru; N to 1 Ru (×2)"}, "after": {"eV_against_the_top_on_the_structures_mesh": 0.0, "parting_N15–H16_Å": 2.16, "forming_O14–H16_Å": 1.0, "bonded": "C to 1 Ru (×3); O to 2 Ru; O to 1 Ru; N to 1 Ru (×2)"}}, "at_the_top": {"bonds_to_the_slab_Å": {"C5–Ru(s)": [2.21], "O6–Ru(s)": [2.07, 2.25], "C7–Ru(s)": [2.3], "C9–Ru(s)": [2.17], "O14–Ru(s)": [2.2], "N15–Ru(s)": [2.07], "N18–Ru(s)": [2.17]}, "own_bonds_Å": {"C1–C5": 1.52, "C5–O6": 1.41, "C5–C7": 1.48, "C7–C9": 1.44, "C9–C10": 1.51, "C9–O14": 1.43, "N15–N18": 1.47}, "bader_charge_e": -1.05, "bader_charges_e": {"C1": 0.02, "C5": 0.38, "O6": -0.99, "C7": -0.12, "C9": 0.34, "C10": 0.04, "O14": -1.1, "N15": -0.69, "N18": -0.7}, "work_function_eV": {"clean": 5.2, "with_it": 3.71}, "d_band_centre_of_the_bonded_atoms_when_clean_eV": -1.38, "largest_move_of_a_slab_atom_Å": 0.14, "wavenumbers_cm-1": "62i 87 117 152 159 174 184 197 233 249 255 282 320 324 357 383 397 455 477 484 552 559 613 628 727 788 825 843 903 916 948 991 997 1019 1037 1053 1125 1151 1164 1249 1331 1336 1351 1382 1387 1415 1419 1428 1536 2791 2812 2896 2898 2974 3012 3026 3034 3285 3334 3373", "structure_Å": "C1 0.00 0.00 2.71; H2 0.37 1.02 2.86; H3 -1.04 0.05 2.33; H4 -0.04 -0.53 3.68; C5 0.89 -0.76 1.74; O6 0.39 -2.06 1.50; C7 2.34 -0.72 2.05; H8 2.62 0.21 2.56; C9 3.36 -1.73 2.14; C10 4.56 -1.47 3.01; H11 4.33 -1.73 4.06; H12 5.41 -2.08 2.67; H13 4.86 -0.41 2.96; O14 3.12 -3.13 2.10; N15 1.56 -5.15 1.82; H16 2.18 -3.52 2.16; H17 0.75 -5.58 2.29; N18 2.72 -6.01 2.04; H19 3.40 -5.51 2.63; H20 2.46 -6.90 2.48; Ru(s) 1.21 0.30 -0.17; Ru(s) 1.23 -2.36 -0.37; Ru(s) -1.36 -2.35 0.11; Ru(s) 3.54 -0.96 0.11; Ru(s) 3.57 -3.66 0.00; Ru(s) 1.26 -5.08 -0.23; Ru(s) 3.49 -6.43 0.06"}}, "run_times": ["a search for a fragment's poses with the learned potential PET-MAD (70 atoms): 446 s on 16 vCPUs (AMD EPYC).", "a search for a step's saddles with the learned potential PET-MAD (76 atoms): 1,001 s on 16 vCPUs (Intel Xeon).", "rev-vdW-DF2 search for a saddle and its ends in our DFT code, with the learned potential PET-MAD choosing the steps (76 atoms): 1,062 s on 16 vCPUs (Intel Xeon).", "rev-vdW-DF2 relaxation of a slab in our DFT code (56 atoms): 27 s on 16 vCPUs (AMD EPYC).", "rev-vdW-DF2 single point on a slab in our DFT code, with a search for lower electronic states, 3 runs (56 to 76 atoms): 19 to 218 s each on 16 vCPUs (AMD EPYC).", "r²SCAN+rVV10 single point on a slab in our DFT code, with a search for lower electronic states, 2 runs (56 to 76 atoms): 134 to 155 s each on 16 vCPUs (AMD EPYC).", "optB88-vdW single point on a slab in our DFT code, with a search for lower electronic states, 2 runs (56 to 76 atoms): 45 to 62 s each on 16 vCPUs (AMD EPYC).", "RPBE single point on a slab in our DFT code, with a search for lower electronic states, 2 runs (56 to 76 atoms): 42 to 65 s each on 16 vCPUs (Intel Xeon).", "searches for saddles and their ends with a learned potential, and not DFT (76 atoms): 22 s on one shared H100.", "rev-vdW-DF2 force constants of an adsorbate by finite differences in our DFT code, 4 runs (76 atoms): 573 to 1,395 s each on 16 vCPUs (Intel Xeon)."]}